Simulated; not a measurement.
{"formula": "Sc2RhAg", "space_group": "P4/mmm", "property": "relaxed structure and formation energy", "method": {"name": "r²SCAN", "program": "dft", "known_error": "On alloys and other crystals with few anions or none in our tests, it missed measured formation enthalpies by 0.05 eV per atom and volumes by 1.5% on average. Its competing phases and elements may have used any of our builds. Put on one zero, their energies agreed within 0.13 meV per atom in nine of ten, but about one magnetic run in fifty ended in another state."}, "notes": ["A learned potential took the relaxation's first steps, and DFT finished it. No distortion of lower symmetry was looked for, except any that an order of spins or orbitals brings, so the crystal may be unstable against one.", "The hull is built from a list of measured and predicted phases of these elements, in the same method. Most of those were relaxed by a learned potential and then loosely by DFT, which in a few left the potential's cell as it was.", "In our tests the cohesive energies of 22 transition metals missed by 0.4 eV per atom on average, and a compound carries its elements' errors in proportion.", "The states at the Fermi level are averaged over about 0.1 eV.", "The formation energy is relative to hcp Sc (ferromagnetic in r²SCAN, unlike the real metal; the moments lower that metal by about 40 meV per Sc atom), fcc Rh and fcc Ag."], "values": {"formation_energy_eV_per_atom": -0.612, "energy_above_hull_meV_per_atom": 58, "cohesive_energy_eV_per_atom": 4.7, "band_gap_eV": 0.0, "states_at_fermi_level_per_eV_per_atom": 0.59, "unenhanced_sommerfeld_coefficient_mJ_per_K2_per_mol_of_atoms": 1.38, "density_g_per_cm3": 6.9, "volume_Å3_per_atom": 18.1, "magnetic_order": "none", "dimensions_of_bonding": 3, "is_polar": false, "nearest_neighbours_Å": {"Sc–Ag": 2.87, "Sc–Rh": 2.87}, "neighbours": {"Sc": "4 Rh at 2.87 Å, 4 Ag at 2.87 Å and 6 Sc (2 at 3.26 and 4 at 3.33 Å)", "Rh": "8 Sc at 2.87 Å, 2 Rh at 3.26 Å and 4 Ag at 3.33 Å", "Ag": "8 Sc at 2.87 Å, 2 Ag at 3.26 Å and 4 Rh at 3.33 Å"}, "lowest_mixture_of_other_formulas": [{"formula": "Sc5Rh4Ag", "space_group": "P4/mmm", "share_of_atoms": 0.625, "formation_energy_eV_per_atom": -0.912, "structure_is_from": "OQMD"}, {"formula": "ScAg", "space_group": "Pm-3m", "share_of_atoms": 0.375, "formation_energy_eV_per_atom": -0.266, "structure_is_from": "the Materials Project"}], "energy_above_that_mixture_meV_per_atom": 58}, "structure": {"cell": {"a": 4.715, "c": 3.255}, "sites": [["Sc", "2e", 0, 0.5, 0.5], ["Rh", "1a", 0, 0, 0], ["Ag", "1c", 0.5, 0.5, 0]], "relaxed_in": "r²SCAN", "before_relaxation": {"source": "a calculated one from the Alexandria database", "space_group": "P4/mmm", "cell": {"a": 4.687, "c": 3.353}, "sites": [["Sc", "2e", 0, 0.5, 0.5], ["Rh", "1a", 0, 0, 0], ["Ag", "1c", 0.5, 0.5, 0]]}}, "notes_on_the_results": {"notes": ["Another structure of this formula, one from Alexandria in space group P4/mmm too but with its atoms arranged differently, lies 46 meV per atom below the crystal. That structure has a formation energy of −0.658 eV per atom and 18.2 Å³ per atom, and is listed with 4 atoms in its primitive cell. On its own mesh of k-points, that structure's gap is zero in r²SCAN.", "No lower state came from starting with parallel or opposed spins."]}, "run_times": {"relaxation_and_ground_state": ["The learned potential PET-MAD, first guess at the structure, which DFT may not use (4 atoms): 12 s on 4 vCPUs (Intel Xeon).", "r²SCAN single point, 10 runs: from 6 s (4 atoms, 432 k-points, light settings) to 16 s (8 atoms, 216 k-points, spin-polarised, light settings) on 4 vCPUs (Intel Xeon), summing to 1.7 min.", "r²SCAN relaxation (4 atoms, 504 k-points, 8 steps): 18 s on 4 vCPUs (Intel Xeon).", "r²SCAN relaxation (4 atoms, 2,744 k-points, 6 steps): 15 s on 16 vCPUs (Intel Xeon).", "r²SCAN single point with band energies (4 atoms, 588 k-points, bands at 284 k-points): 9 s on 4 vCPUs (Intel Xeon).", "Together these used 14 vCPU-minutes."]}}